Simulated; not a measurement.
{"material": "amorphous Si₆₅Mg₃₅ oxide", "family": "silicate glasses and oxynitrides", "design": {"base": "Si", "second": "Mg", "second_percent": 35, "third": null, "third_percent": 0, "fourth": null, "fourth_percent": 0, "nitrogen": 0}, "nominal_atomic_percent": {"Mg": 13.21, "O": 62.26, "Si": 24.53}, "method": "The learned potential PET-MAD-S 1.6 cooled 6 melts of about 98 atoms (starting temperature 3400 to 4100 K) at 75 to 90 K/ps, with its pressure corrected to DFT's, to 45% of their starting temperature, and then to 300 K in a few ps. r²SCAN+rVV10 then relaxed each glass's atoms and volume at 0 K. Springs kept the hot anions from pairing. So fast a quench leaves more disorder than a real glass has, and the composition may really crystallise or unmix. VASP then calculated the cells in r²SCAN+rVV10 at one k-point, without spin. A cell counts as relaxed if no force is over 0.15 eV/Å. A learned potential proposes how the ions follow a strain or a field, and directions in which it slides are pinned. That can leave one cell's modulus a fifth too high. The moduli are Voigt's averages, an upper bound. Neighbours are counted within 1.32 times the cation's usual distance to its three nearest anions, and their means are over the cations. The mean bond length averages each kind of bond's median. The formation energy is from the elements' crystals and molecules, whose runs had their own cutoff and k-meshes, with no correction. The electrons' responses are plain r²SCAN's. The spectrum is of independent electrons on a finer mesh, with the empty bands raised by HSE06's shift. Tauc's line is fitted where α is 30,000 to 200,000 per cm, and no gap is given where it ends well below the cells' lowest transitions. The index is at 633 nm, from ε∞ in a finite field, with that spectrum's dispersion.", "check_against_measurements": {"summary": "Against measurements on dense films and bulk glasses of oxides and oxynitrides, this method's mean error, and its root-mean-square error in a change, were: density 1% low and 5% (45 cases); Young's modulus 18% low and 21% (29 cases); index 1% high and 3% (34 cases); dielectric constant κ 3% low and 37% (76 cases); Tauc gap 13% low and 23% (31 cases, and 1 with no value). Over amorphous materials of all sorts, they were 1% high and 2% for 50 bond lengths, and 1% high and 13% for 53 coordination numbers. No formation energy or thermal conductivity was compared.", "properties": {"density": {"bar": "met", "least_change_taken_as_resolved": "12%"}, "Young's modulus": {"bar": "missed, with an error in a change of 21% (23% among films), against a bar of 11% and 64% for predicting no change", "least_change_taken_as_resolved": "26%"}, "refractive index": {"bar": "missed, with an error in a change of 4.1% among films, against a bar of 3.5% and 19% for predicting no change", "least_change_taken_as_resolved": "7%"}, "dielectric constant κ": {"bar": "missed, with an error in a change of 37% (45% among films), against a bar of 15% and 90% for predicting no change", "least_change_taken_as_resolved": "57%"}, "Tauc gap": {"bar": "missed, with an error in a change of 23%, against a bar of 9% and 39% for predicting no change", "least_change_taken_as_resolved": "26%"}, "mean bond length": {"bar": "missed, with an error in a change of 2.7% among films, against a bar of 2% and 22% for predicting no change", "least_change_taken_as_resolved": "4%"}, "mean coordination number": {"bar": "missed, with an error in a change of 13% (15% among films), against a bar of 10% and 69% for predicting no change", "least_change_taken_as_resolved": "17%"}}}, "density_g_per_cm3": {"mean": 2.579, "standard_error": 0.046, "cells": 6}, "youngs_modulus_gpa": {"mean": 82.008, "standard_error": 4.303, "cells": 6}, "refractive_index": {"mean": 1.557, "standard_error": 0.006, "cells": 4}, "static_dielectric_constant": {"mean": 5.983, "standard_error": 0.026, "cells": 4}, "tauc_gap_ev": {"mean": 6.259, "standard_error": 0.025, "cells": 4}, "mean_coordination": {"mean": 4.22, "standard_error": 0.027, "cells": 6}, "mean_bond_length_angstrom": {"mean": 1.775, "standard_error": 0.004, "cells": 6}, "formation_energy_ev_per_atom": {"mean": -2.96, "standard_error": 0.007, "cells": 6}, "reuss_lower_bound_on_youngs_modulus_gpa": 77.021, "neighbours": {"Mg": {"O": {"number": 4.603, "median_distance_angstrom": 2.021}}, "O": {"Mg": {"number": 0.976, "median_distance_angstrom": 2.021}, "Si": {"number": 1.582, "median_distance_angstrom": 1.624}}, "Si": {"O": {"number": 4.014, "median_distance_angstrom": 1.624}}}, "spectrum": {"note": "Near and below the gap it includes the defect states that so fast a quench leaves.", "photon_energy_ev": [5.3, 5.8, 6.3, 6.8, 7.3, 7.8, 8.3, 8.8, 9.3], "epsilon_2": [0.0, 0.004, 0.031, 0.076, 0.166, 0.289, 0.471, 0.682, 0.892]}, "notes_on_the_results": {"remarks": ["HSE06's highest filled and lowest empty levels at Γ, which may be a defect's, lie 5.35, 5.70, 5.59, 5.68 eV apart in the cells. It puts the six levels on each side of the gap 1.16 eV further apart, on average, than r²SCAN does.", "Tauc's line is fitted to the cells' mean r²SCAN spectrum of independent electrons, raised by that much, where α is 30,000 to 200,000 cm⁻¹. α first reaches 10,000 cm⁻¹ at 6.70 eV and 100,000 cm⁻¹ at 8.25 eV.", "The cells' own indices are 1.567, 1.565, 1.539, 1.556, and those cells' mean density is 2.623 g/cm³."]}, "run_times": ["melt and quench on the learned potential PET-MAD-S 1.6 (with VASP's single points, to correct its pressure), 6 runs (98 to 101 atoms): 5,406 to 7,275 s each on 4 vCPUs (AMD EPYC).", "r²SCAN+rVV10 relaxation in VASP, 6 runs (98 to 101 atoms): 171 to 819 s each on 16 vCPUs (AMD EPYC, Intel Xeon).", "r²SCAN response to a field in VASP, 4 runs (98 to 101 atoms): 631 to 1,241 s each on 16 vCPUs (AMD EPYC, Intel Xeon).", "r²SCAN+rVV10 force constants in VASP, 4 runs (98 to 101 atoms): 439 to 648 s each on 16 vCPUs (AMD EPYC).", "r²SCAN+rVV10 elastic constants in VASP, 6 runs (98 to 101 atoms): 573 to 775 s each on 16 vCPUs (AMD EPYC, Intel Xeon).", "HSE06 levels in VASP, 4 runs (98 to 101 atoms): 84 to 129 s each on 16 vCPUs (AMD EPYC, Intel Xeon).", "r²SCAN optical spectrum in VASP, 4 runs (98 to 101 atoms): 299 to 518 s each on 16 vCPUs (AMD EPYC, Intel Xeon)."]}